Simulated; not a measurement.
{"step": "Ge• + HF → Ge–F + H", "site": "a dangling bond on Ge, backed by two Ge and one Si", "place": "0.5 Å into the Si₀.₂₅Ge₀.₇₅ from interface 2, relaxed Si₀.₂₅Ge₀.₇₅(001) under SiO₂", "stack": "SiO₂ on relaxed Si₀.₂₅Ge₀.₇₅(001)", "series": ["a molecule that passivates one dangling bond and frees an H atom (at H112, a dangling bond on Ge, backed by two Ge and one Si) in a stack of SiO₂ on relaxed Si₀.₂₅Ge₀.₇₅(001), by the molecule", "the step X• + HF → X–F + H (X is the site's own atom), at the dangling bonds in a stack of SiO₂ on relaxed Si₀.₂₅Ge₀.₇₅(001)", "X• + HF → X–F + H (X is the site's own atom), at the dangling bond that H112 leaves in a stack of SiO₂ on relaxed Si₀.₇₅Ge₀.₂₅(001), and in stacks of the same bonding, by the channel's share of Ge"], "model": "The clean cell has 212 atoms and is 11.2 × 11.2 Å in the plane. It repeats 18 Å of Si₀.₂₅Ge₀.₇₅ and 12 Å of amorphous SiO₂, with no vacuum. In the plane the Si₀.₂₅Ge₀.₇₅ has r²SCAN's lattice constant (a = 5.611 Å). The alloy is ordered, but its atoms that bond to the film's anions are all Si, and those that bear H are Ge. Its band edges are those of a 16-atom cell of another order, which in r²SCAN lay within 0.06 eV (about 10% of the gap) of the mean of six random 64-atom ones. The film is one small, fully bonded network of about 2.2 g/cm³, which stands in for the glass. The channel's atoms with one, two and three bonds to O number 5, 2 and 1 at interface 1, and 4, 3 and 2 at interface 2. The cell has the bonds of a model of SiO₂ on relaxed Si₀.₅Ge₀.₅(001). That is one of 48 networks that were annealed by switching bonds under a model of springs, with four H atoms on chosen sorts of site. The learned potential PET-MAD relaxed the lowest, and r²SCAN chose among eight for a low energy, a clean gap, a small field in the channel and a usual density. The cell was aged until 47 anneals and pushes with PET-MAD proposed nothing that r²SCAN put 0.01 eV lower. r²SCAN then relaxed its atoms and its period. A real interface has many local structures, and this is only one. The alloy's order has two planes of pure Ge and two of half Ge in turn, which a trend with depth will follow.", "method": "Plane-wave PAW DFT in our DFT code, with waves that fade out about a cutoff of 510 eV and end at 561, the one k-point (¼, ¼, ¼) and 0.01 eV of Gaussian smearing. A model of springs sketched routes for this step, with its possible partners and the sides from which they meet. A learned potential followed those, and proposed 3 routes. The meta-GGA r²SCAN took a single point at each one's top, and relaxed the ends of each, with all atoms free in a fixed lattice. It ran a climbing-image nudged elastic band of five inner images on 2 of them, and the one with about the lowest top is given, with a preference for the named bonds and for low ends. The screened hybrid HSE06 then relaxed that route's ends and band again. The values in the double range-separated hybrid HISS and the long-range corrected hybrid LC-ωPBE are single points on HSE06's structures. The values in r²SCAN+rVV10 and the GGA RPBE are single points on r²SCAN's structures. The periodic images of each stage's fitted dipole are removed by this study's own model of layered dielectrics. Every functional's start, top and end were solved with a search for lower electronic states. This is one step at one site of one model, and another mechanism can be lower. The energies have no vibrations, tunnelling or temperature.", "known_errors": "Against 10 measured activation energies of H₂'s reaction with dangling bonds and of the H's loss, with zero-point terms, HSE06 was 0.35 eV off on average (16% of their size). That missed our marks, but beat predicting no change between like cases. The others' mean misses were: HISS 0.36 eV (17%), r²SCAN 0.39 eV (18%). At the Si and Ge of a channel, its barriers counted from H₂ in the gas were on average 0.33 eV too low (21%), and its energies to free an H atom 0.48 eV too high (18%). Some of the measured barriers count from H₂ dissolved in the oxide, which could move that first error by 0.1 eV (6%) either way. Those are all in Si, SiGe, SiC or SiO₂, and no other material's, passivant's or step's energy was checked. In 162 cases drawn at random, a wider search from another seed found a top over 0.1 eV lower in r²SCAN for 11, by up to 1.05 eV (65% of its barrier). In 124 cases, VASP's r²SCAN barrier on the same structures differed by 0.01 eV on average (0.9%). A site alone was relaxed once from the clean stack's structure, with no search for lower forms. ", "conventions": "The reaction energy is the end's less the start's. Each is this route's own local minimum, with the reactants or the products side by side, and their lowest form can lie well under it. Atoms keep their numbers in the clean stack, but for added ones and the site's own H, which follow those, and z runs across the layers. Each near atom is given in one periodic image, so a bond may cross the cell's edge. An IAO charge is an atom's charge in our DFT code's intrinsic atomic orbitals.", "bonds_in_HSE06": {"broken": ["F213–H214"], "formed": ["Ge5–F213"]}, "barrier_eV": {"HSE06": 2.03, "HISS": 2.14, "LC-ωPBE": 2.14, "r²SCAN": 1.85, "r²SCAN+rVV10": 1.83, "RPBE": 1.92}, "reverse_barrier_eV": {"HSE06": 0.52, "HISS": 0.7, "LC-ωPBE": 0.84, "r²SCAN": 0.43, "r²SCAN+rVV10": 0.42, "RPBE": 0.29}, "reaction_energy_eV": {"HSE06": 1.51, "HISS": 1.44, "LC-ωPBE": 1.31, "r²SCAN": 1.43, "r²SCAN+rVV10": 1.42, "RPBE": 1.63}, "eV over the neutral dangling bond alone and HF in the gas": {"start": {"HSE06": -0.16, "HISS": -0.18, "LC-ωPBE": -0.13, "r²SCAN": -0.27, "r²SCAN+rVV10": -0.4, "RPBE": 0.0}, "top": {"HSE06": 1.87, "HISS": 1.96, "LC-ωPBE": 2.01, "r²SCAN": 1.58, "r²SCAN+rVV10": 1.43, "RPBE": 1.92}, "end": {"HSE06": 1.35, "HISS": 1.26, "LC-ωPBE": 1.18, "r²SCAN": 1.16, "r²SCAN+rVV10": 1.01, "RPBE": 1.64}}, "eV over the neutral passivated site alone and a free H atom": {"start": {"HSE06": -1.46, "HISS": -1.4, "LC-ωPBE": -1.26, "r²SCAN": -1.49, "r²SCAN+rVV10": -1.55, "RPBE": -1.49}, "top": {"HSE06": 0.57, "HISS": 0.74, "LC-ωPBE": 0.88, "r²SCAN": 0.36, "r²SCAN+rVV10": 0.28, "RPBE": 0.43}, "end": {"HSE06": 0.05, "HISS": 0.04, "LC-ωPBE": 0.05, "r²SCAN": -0.06, "r²SCAN+rVV10": -0.14, "RPBE": 0.14}}, "reaction_energy_between_the_separated_parts_eV": {"HSE06": 1.3, "HISS": 1.22, "LC-ωPBE": 1.13, "r²SCAN": 1.22, "r²SCAN+rVV10": 1.15, "RPBE": 1.49}, "agreement_of_the_functionals": {"spread_of_the_barrier": "0.31 eV, or 15% of HSE06's barrier", "all_give_the_reaction_energy_one_sign": true}, "paths": {"HSE06": {"distance_along_it_angstrom": [0.0, 0.67, 1.61, 2.29, 2.93, 3.47, 4.04], "uncorrected_energy_eV": [0.0, 0.08, 0.35, 2.03, 1.57, 1.53, 1.51], "lengths_angstrom": {"Ge5–F213": [3.46, 3.08, 2.64, 1.9, 1.75, 1.75, 1.75], "F213–H214": [0.93, 0.92, 0.92, 1.34, 2.16, 2.4, 2.52]}}, "r²SCAN": {"distance_along_it_angstrom": [0.0, 0.85, 1.8, 2.46, 3.15, 3.69, 4.41], "uncorrected_energy_eV": [0.0, 0.07, 0.37, 1.85, 1.47, 1.44, 1.43], "lengths_angstrom": {"Ge5–F213": [3.61, 3.04, 2.63, 1.9, 1.76, 1.76, 1.76], "F213–H214": [0.94, 0.93, 0.92, 1.34, 2.21, 2.4, 2.56]}}}, "hydrogen's_vibrations_in_r²SCAN": {"moving_atoms_with_all_others_held": ["H214"], "harmonic_modes_per_cm": {"start": [498, 644, 3652], "top": ["997i", 192, 247], "end": [151, 191, 301]}, "zero_point_energy_to_add_eV": {"barrier": {"H": -0.27, "D": -0.191}, "reverse_barrier": {"H": -0.013, "D": -0.009}, "reaction_energy": {"H": -0.257, "D": -0.182}}}, "rates": {"about": "Estimates as (kT/h) exp(−barrier/kT), with any zero-point term above, and with no entropy or tunnelling. They are for atoms that already lie as at that end, so the supply of a reactant isn't in them. A barrier under 0.15 eV has none, nor has a path with no top between its ends, or an end that is held or that lies over a dip. The isotope ratio is from the harmonic partition functions of the modes above. An error of 0.1 eV is a factor of 18 at 125 °C, and of 6 at 400 °C.", "forward at 125 °C": {"log10_per_second": {"HSE06": -9.4, "HISS": -10.8, "LC-ωPBE": -10.8, "r²SCAN": -7.1, "r²SCAN+rVV10": -6.8, "RPBE": -8.0}, "spread_in_decades": 4.0, "rate_over_that_with_D_for_every_moving_H": 8.0}, "forward at 400 °C": {"log10_per_second": {"HSE06": 0.0, "HISS": -0.9, "LC-ωPBE": -0.9, "r²SCAN": 1.3, "r²SCAN+rVV10": 1.5, "RPBE": 0.8}, "spread_in_decades": 2.4, "rate_over_that_with_D_for_every_moving_H": 3.3}, "reverse at 125 °C": {"log10_per_second": {"HSE06": 6.5, "HISS": 4.2, "LC-ωPBE": 2.5, "r²SCAN": 7.6, "r²SCAN+rVV10": 7.8, "RPBE": 9.4}, "spread_in_decades": 6.9, "rate_over_that_with_D_for_every_moving_H": 1.4}, "reverse at 400 °C": {"log10_per_second": {"HSE06": 9.4, "HISS": 8.0, "LC-ωPBE": 7.0, "r²SCAN": 10.0, "r²SCAN+rVV10": 10.1, "RPBE": 11.1}, "spread_in_decades": 4.1, "rate_over_that_with_D_for_every_moving_H": 1.4}}, "electrons_in_HSE06": {"gap of Si₀.₂₅Ge₀.₇₅, eV": 0.83, "start": {"iao_charges": {"F213": -0.52, "H214": 0.47, "Ge5": -0.04}, "hirshfeld_spins": {"Ge5": 0.58}, "localised orbitals over the valence edge of Si₀.₂₅Ge₀.₇₅": [{"eV": -0.56, "spin": "up", "filling": 1.0, "largest_shares": {"Ge5": 0.24, "Ge13": 0.04, "Ge14": 0.04, "Ge23": 0.04}}, {"eV": 0.93, "spin": "down", "filling": 0.0, "largest_shares": {"Ge5": 0.41}}]}, "top": {"iao_charges": {"F213": -0.46, "H214": 0.1, "Ge5": 0.29}, "hirshfeld_spins": {"H214": 0.51, "Ge5": 0.16, "F213": 0.1}, "localised orbitals over the valence edge of Si₀.₂₅Ge₀.₇₅": [{"eV": -0.1, "spin": "up", "filling": 1.0, "largest_shares": {"H214": 0.51, "Ge5": 0.13, "F213": 0.11}}]}, "end": {"iao_charges": {"F213": -0.52, "H214": 0.01, "Ge5": 0.47}, "hirshfeld_spins": {"H214": 0.85}, "localised orbitals over the valence edge of Si₀.₂₅Ge₀.₇₅": [{"eV": -3.12, "spin": "up", "filling": 1.0, "largest_shares": {"H214": 0.46}}]}}, "ends_in_HSE06": {"start": [{"atom": "F213", "bonds_angstrom": {"H214": 0.931}}, {"atom": "H214", "bonds_angstrom": {"F213": 0.931}}, {"atom": "Ge5", "bonds_angstrom": {"Si4": 2.468, "Ge14": 2.47, "Ge13": 2.479}, "bond_angles_degrees": [101.4, 109.9, 111.5]}], "end": [{"atom": "F213", "bonds_angstrom": {"Ge5": 1.751}}, {"atom": "H214", "bonds_angstrom": {}}, {"atom": "Ge5", "bonds_angstrom": {"F213": 1.751, "Si4": 2.454, "Ge14": 2.467, "Ge13": 2.494}, "bond_angles_degrees": [101.5, 102.7, 108.6, 113.5, 113.9, 117.0]}]}, "near_atoms_in_HSE06_angstrom": {"start": {"H214": [0.76, -0.3, -0.94], "F213": [0.14, -0.02, -0.29], "O161": [-1.08, 2.77, 0.33], "O147": [1.84, -0.83, -2.28], "Ge5": [-1.09, -0.17, 2.94], "O157": [0.8, 2.46, 2.24], "O175": [3.08, 1.55, 0.1], "O170": [1.72, -2.98, -0.69], "O191": [-2.83, -2.06, 0.61], "Si126": [0.2, 3.41, 1.05], "O192": [-0.14, 0.04, -3.71], "O148": [1.36, 3.57, -0.06], "Si116": [2.36, -2.35, -2.03], "Si142": [1.46, -0.06, -3.68], "O202": [-3.21, 2.21, -0.95], "Si4": [-2.74, -1.87, 2.24], "O187": [-3.1, -1.65, -2.11], "O206": [-1.33, 2.43, -3.26], "Si118": [-3.35, -2.63, -0.83], "O204": [2.05, 1.41, -3.6], "Si140": [-1.31, 1.06, -4.14], "Ge14": [0.56, -1.19, 4.47], "O167": [-2.67, 0.22, -4.0], "O111": [-2.39, -3.31, 2.9], "Ge13": [-2.12, 1.55, 4.39], "O110": [-4.2, -1.49, 2.9], "Ge18": [-3.62, 0.21, 5.79]}, "top, those over 0.1 Å from the start": {"H214": [0.0, 0.0, 0.0], "F213": [-0.35, 0.07, 1.29], "O147": [1.97, -0.78, -2.34], "Ge5": [-1.13, -0.27, 2.98], "O204": [2.01, 1.47, -3.68]}, "end, those over 0.1 Å from the start": {"H214": [-0.85, -0.04, -0.97], "F213": [-0.37, 0.16, 1.5], "O147": [1.94, -0.78, -2.33], "Ge5": [-1.14, -0.29, 3.01]}}, "other_routes_in_r²SCAN": ["Its top lies 0.27 eV under the given one's, and in it Ge5–Ge13 also breaks."], "run_times": ["r²SCAN relaxation in our DFT code (212 atoms): 55 s on 16 vCPUs (AMD EPYC).", "r²SCAN single point with a search for lower states in our DFT code, 3 runs (211 to 212 atoms): 140 to 353 s each on 16 vCPUs (AMD EPYC, Intel Xeon).", "sketches of the reaction's routes from a model of springs: 5 s on 2 vCPUs (AMD EPYC).", "searches for saddles and their ends with a learned potential, and not DFT (213 atoms): 42 s on one shared H100.", "r²SCAN single point in our DFT code, 3 runs (213 atoms): 155 to 180 s each on 16 vCPUs (Intel Xeon, Intel Xeon 6975P-C).", "r²SCAN relaxation of a reaction's end in our DFT code, 7 runs (211 to 213 atoms): 109 to 1,706 s each on 16 vCPUs (AMD EPYC, AMD EPYC 9755, Intel Xeon).", "r²SCAN elastic band in our DFT code, 2 runs (213 atoms): 1,421 to 1,682 s each on 32 vCPUs (AMD EPYC).", "r²SCAN single point with a search for lower states in our DFT code, 3 runs (213 atoms): 14 to 15 s each on one H100.", "r²SCAN relaxation of a reaction's end in our DFT code (212 atoms): 10 s on one H100.", "HSE06 relaxation in our DFT code (212 atoms): 328 s on 16 vCPUs (AMD EPYC).", "HSE06 single point with a search for lower states in our DFT code, 2 runs (211 to 212 atoms): 35 to 38 s each on one H200.", "HSE06 relaxation of a reaction's end in our DFT code, 2 runs (213 atoms): 479 to 540 s each on 32 vCPUs (AMD EPYC).", "HSE06 elastic band in our DFT code (213 atoms): 11,032 s on 32 vCPUs (Intel Xeon).", "HSE06 single point with a search for lower states in our DFT code, 4 runs (212 to 213 atoms): 616 to 963 s each on 32 vCPUs (AMD EPYC, Intel Xeon).", "HSE06 relaxation of a reaction's end in our DFT code (211 atoms): 23 s on one H200.", "HSE06 relaxation of a reaction's end in our DFT code (212 atoms): 530 s on 16 vCPUs (Intel Xeon).", "HISS single point with a search for lower states in our DFT code, 4 runs (212 to 213 atoms): 802 to 2,260 s each on 32 vCPUs (AMD EPYC, Intel Xeon).", "HISS single point with a search for lower states in our DFT code (212 atoms): 64 s on one H100.", "HISS single point with a search for lower states in our DFT code (211 atoms): 63 s on one H200.", "RPBE single point with a search for lower states in our DFT code, 3 runs (213 atoms): 13 to 14 s each on one H100.", "RPBE single point with a search for lower states in our DFT code, 3 runs (211 to 212 atoms): 89 to 129 s each on 16 vCPUs (AMD EPYC).", "r²SCAN+rVV10 single point with a search for lower states in our DFT code, 3 runs (213 atoms): 15 s each on one H100.", "r²SCAN+rVV10 single point with a search for lower states in our DFT code, 3 runs (211 to 212 atoms): 110 to 382 s each on 16 vCPUs (AMD EPYC, Intel Xeon).", "LC-ωPBE single point with a search for lower states in our DFT code, 4 runs (212 to 213 atoms): 1,809 to 3,716 s each on 32 vCPUs (AMD EPYC, Intel Xeon).", "LC-ωPBE single point with a search for lower states in our DFT code, 2 runs (211 to 212 atoms): 75 to 84 s each on one H200.", "r²SCAN displacements of hydrogen in our DFT code, 3 runs (213 atoms): 456 to 605 s each on 16 vCPUs (AMD EPYC, Intel Xeon)."]}